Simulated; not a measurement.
{"title": "Selective deposition: binding and first reactions of HfI₄ [hafnium tetraiodide] on bare Cu(111)", "notation": "A star marks what is bound to the surface.", "series": [{"series": "Selective deposition: HfI₄ [hafnium tetraiodide] on each surface", "what_changes": "the surface"}, {"series": "Selective deposition: each precursor on bare Cu(111)", "what_changes": "the precursor"}], "method": {"slab": "The slab was cut from the bulk crystal, with 4 atomic layers. The lowest 2 are held at the bulk's places. For this record DFT relaxed all but the 32 held atoms of the slab's 64 (Cu₆₄), in a periodic cell of 10.07 by 10.07 Å at 120° (0.88 nm²) that is 25 Å high.", "dft": "Plane-wave PAW DFT, with a cutoff of 510 eV (around which the plane waves fade out), a 4×4 mesh of k-points shifted from Γ by 0.5 and 0.5 of a step, Gaussian smearing of 0.2 eV and a dipole correction. Each gas is one molecule in a box, at the same cutoff. Structures were converged on r²SCAN+rVV10's own forces, to 0.03 eV/Å unless a doubt says otherwise, by our optimiser, in which a learned potential only chooses the next point. Each energy is then a single point with a search for lower electronic states, magnetic ones included. The values in optB88-vdW, rev-vdW-DF2 and RPBE are such single points on r²SCAN+rVV10's structures, and not those methods' own minima or saddles. RPBE has no dispersion term, so can put a state that dispersion binds, as it does a large adsorbed molecule, far too high.", "search_for_poses": "Poses of the whole molecule were proposed by the learned potential PET-MAD-S 1.6.0 and another learned potential, from 208 starts and by brief heating. DFT relaxed 6 of the lowest. The bound state is the lowest that stayed whole, of those and of the reactions' own starts, and a lower one may exist.", "search_for_reactions": "The sorts of reaction were chosen by rule, from the molecule's groups and the face's sites. Each was searched with the potential PET-MAD (PET-MAD-S 1.6, learned from r²SCAN without spin), with D3(BJ) added, from many docked starts at a few sites of each kind and from the lowest poses, by climbing from half-made bonds and by driving them. DFT followed the likeliest paths of the likeliest sorts, going by their tops and by how firmly their products are held. A product is its own path's, and a lower one may lie at another site. A saddle has a negative curvature in DFT, and was followed down on both sides. No barrier was searched for between the gas, the bound state and a path's own start. A lower path, or another reaction altogether, may exist.", "warnings": "The optimiser's points go through the program's interface for dynamics, which can warn of a trajectory's energy whenever the search jumps to an unrelated structure. A real change of electronic state at a given structure shows against its single point, and is then listed as a doubt.", "states": "All of these are r²SCAN+rVV10's, unless a key names another method. An atom's number is its place in the cell, and a bonded neighbour is any atom within about 1.3 times the sum of the covalent radii, which at a saddle can be a mere contact. Energies count from the surface before the step, with any arriving gas far away. An imaginary wavenumber is from DFT's curvature along a direction that the optimiser's model gave, so its size is a lower limit. Where a molecule has no bound empty level, its LUMO is a state of its box. A d band's centre is taken from 10 eV below the Fermi level to 5 eV above. The dipole is the whole cell's, and is positive where its positive end is on top. Lists of vibrations hold the other atoms still, and so can give a smaller imaginary one. Positions are those of the molecule and the atoms that hold it, with the vacuum along +z."}, "known_errors": ["This method's transition states missed our check against measurements: r²SCAN+rVV10 put 18 of 19, mostly of small molecules on silicon and metals, lower against the gas than experiments do, and was off by 0.38 eV on average (76% of their mean size, or 3.7 decades in a rate at 250 °C), and rev-vdW-DF2 by 0.30 eV (59%). A second check judged r²SCAN+rVV10's mean errors by pass marks that we fixed beforehand. Its measurements are mostly of small molecules, and its desorptions mostly of weakly bound ones, near 200 K. The 55 free-energy barriers to desorption from metals were 22% off, mostly too high, which passes, but is no better than guessing one value for all (rev-vdW-DF2 was 30% off, mostly too low, and misses). Without Au and Ag r²SCAN+rVV10's error is 32%, which would miss. The 31 on bare oxides and graphite were 18% off, which passes (rev-vdW-DF2 was 29% off, and misses). The 20 prefactors of desorption were 1.5 decades off, mostly too high, which only just passes, but is no better than guessing one value for all. The 16 free-energy barriers to a first reaction on metals were 26% off, mostly too low, which misses (rev-vdW-DF2 was 26% off, mostly too low, and misses). The 14 free-energy barriers to a layer's decomposition on metals were 51% off, mostly too high, which misses, and is no better than guessing one value for all (rev-vdW-DF2 was 50% off, and misses). The worst was four times too high, in a perfect layer that left its fragments no free site, and 3 more layers gave no value. The 10 chances that a precursor reacts at a collision were 4.2 decades off, too high in 8, which misses, and is no better than guessing one value for all (rev-vdW-DF2 was 4.0 decades off, too high in 8, and misses). About half of those references are our estimates from the dose that saturates a face, whereas the calculation is for its best site. The 12 chances that H₂ or CH₄ reacts at a collision with a metal were 1.6 decades off, too high in 12, which passes (rev-vdW-DF2 was 1.0 decades off, too high in 10, and passes). The 43 full layers' densities were 27% off, which misses. On metals the outcome was right for 42 of 43 molecules that react on heating, and 18 of 27 that leave whole, which misses. Another 5 of its slowest cases hadn't ended. No rate was checked for a precursor of Mo, Ru or Hf, on a native oxide, or for any precursor on a layer.", "In r²SCAN+rVV10, 39 bound states moved by 0.02 eV on average (1% of the binding), and by 0.2 eV at most. The tops of 34 fastest reactions moved by 0.11 eV (11% of the barrier): four were lower by 0.1 to 0.5 eV, and three were higher, the worst by 0.8 and 1.2 eV. Once a slower reaction's top fell by 0.5 eV, which made it the fastest. Both searches share their potentials and their rules for sites, so they can miss the same path.", "Outside the rates, energies are electronic ones, extrapolated to no smearing, with no zero-point, thermal or entropy terms and no spin–orbit coupling. They hold for this slab and coverage, and the slab's size wasn't varied for this case.", "The face is one ideal slab, without steps, defects or impurities other than any that its description names, and it carries one such molecule in each cell.", "These are calculated steps on ideal slabs, and no forecast of whether or where a film grows, even where the methods agree. A rule that we built on such steps called 22 of 50 published cases of selective deposition rightly (44%), where always saying “no selectivity” gets 25."], "binding": {"value": {"quantity": "adsorption energy, which is negative where it binds. With its sign turned it's the barrier to desorption, if none lies in the way of adsorption", "eV": {"r²SCAN+rVV10": -2.83, "optB88-vdW": -2.1, "rev-vdW-DF2": -2.14, "RPBE": 0.05}, "agreement": "The slab's 3 methods with dispersion agree on the sign, and span 0.73 eV, or 26% of r²SCAN+rVV10's value. RPBE, without dispersion, has the opposite sign to r²SCAN+rVV10."}, "relaxed_poses_above_the_lowest_in_r²SCAN+rVV10_eV": "0.00, 0.01, 0.01, 0.02, 0.04, 0.45. These are the relaxations' own energies, before any search for a lower magnetic state.", "held_by": "7 bonds between its Hf and the face's Cu and 8 bonds between its I and the face's Cu", "shortest_distances_Å": {"its Hf to the face's Cu": 2.39, "its I to the face's Cu": 2.74}, "its_most_stretched_bond": "Hf–I, by 10%", "states": {"the surface alone": {"bonded_neighbours_Å": {"Cu50": "9 Cu at 2.50 to 2.52", "Cu55": "9 Cu at 2.50 to 2.52"}, "bader_charges_e": {"Cu50": -0.03, "Cu55": -0.03}, "work_function_eV": 4.93, "d_band_centres_from_the_fermi_level_eV": {"Cu50": -2.64, "Cu55": -2.64}, "dipole_e_Å": 0.0}, "the free molecule": {"bonded_neighbours_Å": {"Hf65": "I68 2.66, I67 2.66, I69 2.66, I66 2.66", "I68": "Hf65 2.66"}, "bader_charges_e": {"Hf65": 2.0, "I68": -0.5}, "homo_lumo_gap_eV": {"r²SCAN+rVV10": 3.94}}, "the bound molecule": {"bonded_neighbours_Å": {"Cu50": "9 Cu at 2.50 to 2.62, I68 2.74, Hf65 3.20", "Cu55": "9 Cu at 2.36 to 2.53, Hf65 2.39", "Hf65": "Cu55 2.39, Cu50 3.20, Cu60 3.21, Cu54 3.26, Cu59 3.27, Cu51 3.29, Cu56 3.29, I67 2.83, I68 2.83, I69 2.91, I66 2.92", "I68": "Cu50 2.74, Hf65 2.83"}, "bader_charges_e": {"Cu50": 0.03, "Cu55": -0.43, "Hf65": 1.82, "I68": -0.48, "sum over the atoms from the gas": -0.05}, "work_function_eV": 4.38, "dipole_e_Å": 0.27}}, "vibrations": {"method": "r²SCAN+rVV10, harmonic, with imaginary wavenumbers written as negative", "moving_atoms": "HfI4", "zero_point_energy_less_the_reactants_eV": 0.0, "wavenumbers_per_cm": [154, 143, 127, 115, 100, 72, 69, 66, 58, 53, 49, 48, 18, 15, 14]}, "positions_Å": "Cu50 -1.26 8.01 12.26; Cu51 -2.53 10.19 12.18; Cu52 -3.81 12.37 12.16; Cu54 1.24 8.00 12.17; Cu55 -0.01 10.18 11.88; Cu56 -1.28 12.35 12.18; Cu58 3.78 7.99 12.17; Cu59 2.50 10.18 12.17; Cu60 1.24 12.34 12.26; Hf65 0.01 10.16 14.27; I66 2.51 8.71 14.65; I67 1.39 12.52 15.00; I68 -1.35 7.78 14.99; I69 -2.49 11.60 14.68"}, "reactions": [{"sort": "scission of its Hf–I bond", "equation": "HfI₄ → HfI₃* + I*", "reacting_bonds": {"where_the_path's_search_began": "with only the ligand brought to a Cu atom bonded to nine Cu", "bonds_to_break": ["Hf65–I68"], "pairs_that_the_search_drew_together": ["I68–Cu50"]}, "outcome": "One saddle was found on the path.", "values": [{"quantity": "barrier, from the bound molecule to the highest saddle", "eV": {"r²SCAN+rVV10": 0.2, "optB88-vdW": 0.14, "rev-vdW-DF2": 0.16, "RPBE": 0.07}, "agreement": "The slab's 3 methods with dispersion span 0.06 eV, or 30% of r²SCAN+rVV10's value."}, {"quantity": "energy of the highest saddle, from the reactants apart", "eV": {"r²SCAN+rVV10": -2.63, "optB88-vdW": -1.96, "rev-vdW-DF2": -1.97, "RPBE": 0.12}, "agreement": "The slab's 3 methods with dispersion agree on the sign, and span 0.67 eV, or 25% of r²SCAN+rVV10's value. RPBE, without dispersion, has the opposite sign to r²SCAN+rVV10."}, {"quantity": "reaction energy with all the products on the surface, from the reactants apart", "eV": {"r²SCAN+rVV10": -2.74, "optB88-vdW": -2.14, "rev-vdW-DF2": -2.12, "RPBE": -0.06}, "agreement": "The slab's 3 methods with dispersion agree on the sign, and span 0.62 eV, or 23% of r²SCAN+rVV10's value. RPBE, without dispersion, has the same sign as r²SCAN+rVV10."}], "states": [{"state": "the path's start", "is": "a minimum", "energy_eV": -2.81, "lengths_Å": {"Hf65–I68": 2.94, "I68–Cu50": 2.74}, "bonded_neighbours_Å": {"Cu50": "9 Cu at 2.50 to 2.55, I68 2.74, Hf65 2.88", "Hf65": "Cu55 2.42, Cu50 2.88, Cu51 2.99, Cu54 3.19, I69 2.85, I67 2.86, I66 2.89, I68 2.94", "I68": "Cu50 2.74, Cu49 2.96, Hf65 2.94"}, "bader_charges_e": {"Cu50": -0.04, "Hf65": 1.79, "I68": -0.44, "sum over the atoms from the gas": -0.07}, "work_function_eV": 4.35, "dipole_e_Å": 0.29, "other_bonds_since_the_reactants": "Cu49–I68, Cu50–Hf65, Cu51–Hf65, Cu51–I69, Cu54–Hf65, Cu54–I66, Cu55–Hf65, Cu59–I66 and 1 more formed"}, {"state": "the saddle", "is": "a saddle", "energy_eV": -2.63, "lengths_Å": {"Hf65–I68": 3.89, "I68–Cu50": 2.71}, "imaginary_wavenumber_per_cm": 21, "bonded_neighbours_Å": {"Cu50": "9 Cu at 2.46 to 2.58, I68 2.71, Hf65 3.18", "Hf65": "Cu55 2.41, Cu51 2.98, Cu56 3.10, Cu50 3.18, I66 2.73, I69 2.77, I67 2.80", "I68": "Cu49 2.66, Cu61 2.70, Cu50 2.71"}, "bader_charges_e": {"Cu50": 0.01, "Hf65": 1.81, "I68": -0.35, "sum over the atoms from the gas": 0.01}, "work_function_eV": 4.42, "dipole_e_Å": 0.26, "other_bonds_since_the_reactants": "Cu49–I68, Cu51–Hf65, Cu51–I69, Cu55–Hf65, Cu56–Hf65, Cu56–I67, Cu57–I67, Cu60–I67 and 1 more formed"}, {"state": "the path's end", "is": "a minimum", "energy_eV": -2.74, "lengths_Å": {"Hf65–I68": 5.37, "I68–Cu50": 2.69}, "bonded_neighbours_Å": {"Cu50": "9 Cu at 2.49 to 2.57, I68 2.69", "Hf65": "Cu56 2.55, Cu55 2.72, Cu60 2.72, I67 2.75, I69 2.76, I66 2.77", "I68": "Cu49 2.62, Cu61 2.69, Cu50 2.69"}, "bader_charges_e": {"Cu50": 0.06, "Hf65": 1.8, "I68": -0.32, "sum over the atoms from the gas": 0.03}, "work_function_eV": 4.51, "dipole_e_Å": 0.22, "other_bonds_since_the_reactants": "Cu49–I68, Cu51–I69, Cu55–Hf65, Cu56–Hf65, Cu57–I67, Cu59–I66, Cu60–Hf65 and Cu61–I68 formed"}], "vibrations_at_its_top": {"method": "r²SCAN+rVV10, harmonic, with imaginary wavenumbers written as negative", "moving_atoms": "HfI4", "zero_point_energy_less_the_reactants_eV": -0.0, "wavenumbers_per_cm": [183, 157, 146, 113, 108, 59, 56, 53, 45, 39, 30, 24, 21, 13, -19]}, "positions_Å": {"the saddle": "Cu49 0.03 5.79 12.17; Cu50 -1.23 8.04 12.21; Cu51 -2.53 10.19 12.24; Cu55 -0.01 10.16 11.92; Cu56 -1.28 12.34 12.16; Cu57 -0.02 14.55 12.15; Cu60 1.24 12.33 12.19; Cu61 -2.54 5.82 12.17; Hf65 -0.37 10.28 14.30; I66 1.89 9.15 15.35; I67 0.08 13.00 14.77; I68 -1.20 6.48 14.42; I69 -3.02 10.15 15.06", "the path's end": "Cu49 0.03 5.79 12.17; Cu50 -1.26 8.02 12.18; Cu51 -2.52 10.20 12.28; Cu55 -0.02 10.18 12.07; Cu56 -1.28 12.36 11.99; Cu57 -5.06 5.79 12.28; Cu59 2.49 10.19 12.25; Cu60 1.24 12.36 12.07; Cu61 -2.54 5.80 12.18; Hf65 -0.28 11.78 14.26; I66 2.02 10.46 15.09; I67 -5.36 5.66 15.15; I68 -1.18 6.48 14.39; I69 -2.56 10.52 15.15"}}], "rates": {"about": "Rates are by transition-state theory, from each named method's energies on r²SCAN+rVV10's structures, with a value for each temperature. The spread is the range of the methods' logarithms. rev-vdW-DF2 and optB88-vdW are close kin, so their agreement shows little. Gases are ideal, with their translation, rigid rotation, symmetry number and spin. Calculated vibrations are r²SCAN+rVV10's harmonic ones, of the whole molecule and of the surface's light atoms that it engages. A small imaginary one counts as real, and any under 50 cm⁻¹ is raised to that. Every site is taken to cover 0.2 nm², to match the calculated one, to ignore its neighbours and to trap each molecule that strikes it while it's empty. Desorption follows from that by detailed balance. “At once” marks a constant over kT/h, about 10¹³ s⁻¹, where this theory fails and no spread is given. A reaction's rate is how fast an unreacted site is converted for good, if that were its only reaction. A product can fall back until its by-product leaves, or until a further step uses it up, which is assumed to take a second. Only the time that a site spends unreacted is counted, so a rate can exceed that step's. The rate includes the wait for a molecule, so it can't exceed the collisions, and methods that all reach that limit may still differ on the barrier. Tunnelling, other conformers and a weakly bound molecule's free gliding are left out, so the spread isn't the whole error. These are single steps on an ideal face, and not rates of growth.", "celsius": [150, 250, 350, 450], "gas_pressure_Pa": 10, "log10_collisions_with_a_site_per_second": [4.0, 3.9, 3.9, 3.9], "the_whole_molecule": {"vibrations": "calculated", "entropy_of_adsorption_J_per_mol_K_at_250_C_and_1_bar": -185, "desorption": {"log10_prefactor_per_second_at_250_C": 17.4, "arrhenius_activation_energy_eV_at_250_C": {"r²SCAN+rVV10": 2.72, "rev-vdW-DF2": 2.03, "optB88-vdW": 1.99}, "log10_rate_constant_per_second": {"r²SCAN+rVV10": [-15.0, -8.8, -4.6, -1.6], "rev-vdW-DF2": [-6.8, -2.1, 1.0, 3.2], "optB88-vdW": [-6.3, -1.8, 1.3, 3.5], "spread": [8.7, 7.0, 5.9, 5.1]}}, "log10_share_of_sites_taken_if_it_did_not_react": {"r²SCAN+rVV10": [0.0, 0.0, 0.0, 0.0], "rev-vdW-DF2": [0.0, 0.0, 0.0, -0.1], "optB88-vdW": [0.0, 0.0, 0.0, -0.2], "spread": [0.0, 0.0, 0.0, 0.2]}}, "reactions": [{"equation": "HfI₄ → HfI₃* + I*", "note": "By r²SCAN+rVV10 at 150 °C its product mostly falls back, so its rate rests on the assumed further step, and would be higher if that is quicker, as when its parts move apart on the metal or one of them desorbs.", "vibrations": "calculated", "over_its_transition_state_from_the_bound_molecule": {"log10_prefactor_per_second_at_250_C": 12.3, "arrhenius_activation_energy_eV_at_250_C": {"r²SCAN+rVV10": 0.2, "rev-vdW-DF2": 0.16, "optB88-vdW": 0.14}, "log10_rate_constant_per_second": {"r²SCAN+rVV10": [9.9, 10.4, 10.7, 10.9], "rev-vdW-DF2": [10.4, 10.8, 11.0, 11.2], "optB88-vdW": [10.7, 11.0, 11.2, 11.4], "spread": [0.8, 0.6, 0.5, 0.5]}}, "log10_reverse_rate_constant_per_second": {"r²SCAN+rVV10": [10.7, 10.9, 11.1, 11.2], "rev-vdW-DF2": [10.4, 10.7, 10.9, 11.1], "optB88-vdW": [9.9, 10.3, 10.6, 10.8], "spread": [0.8, 0.6, 0.5, 0.4]}, "log10_rate_of_first_reaching_its_product_per_site_per_second": {"r²SCAN+rVV10": [4.0, 3.9, 3.9, 3.9], "rev-vdW-DF2": [4.0, 3.9, 3.9, 3.9], "optB88-vdW": [4.0, 3.9, 3.9, 3.9], "spread": [0.0, 0.0, 0.0, 0.0]}, "log10_rate_per_site_per_second": {"r²SCAN+rVV10": [-0.8, -0.6, -0.4, -0.3], "rev-vdW-DF2": [0.0, 0.1, 0.1, 0.0], "optB88-vdW": [0.8, 0.7, 0.6, 0.4], "spread": [1.6, 1.3, 1.0, 0.7]}}]}, "run_times": ["placing of the adsorbate's starts, by geometry alone: 2 s on 4 vCPUs (AMD EPYC).", "relaxations with a learned potential, and not DFT, 2 runs (69 atoms): 1 to 24 s each on one shared H100.", "anneals by molecular dynamics, and relaxations with a learned potential, and not DFT, 2 runs (69 atoms): 26 to 55 s each on one shared H100.", "search for poses with the learned potential PET-MAD-S 1.6.0 and D3 (69 atoms): 747 s on 16 vCPUs (AMD EPYC).", "r²SCAN+rVV10 relaxation, with the learned potential PET-MAD choosing the steps, 8 runs (64 to 69 atoms): 83 to 252 s each on 16 vCPUs (AMD EPYC).", "r²SCAN+rVV10 single point, with a search for lower electronic states, 6 runs (64 to 69 atoms): 479 to 697 s each on 16 vCPUs (AMD EPYC).", "r²SCAN+rVV10 relaxation of a molecule in the DFT code, with the learned potential PET-MAD choosing the steps (5 atoms): 16 s on 8 vCPUs (AMD EPYC).", "r²SCAN+rVV10 single point of a molecule in the DFT code, with a search for lower electronic states (5 atoms): 25 s on 8 vCPUs (AMD EPYC).", "search for the step's paths with the learned potential PET-MAD and D3(BJ) (69 atoms): 1,837 s on 16 vCPUs (AMD EPYC).", "r²SCAN+rVV10 search for saddles and their ends in the DFT code, with the learned potential PET-MAD choosing the steps (69 atoms): 3,513 s on 16 vCPUs (AMD EPYC).", "rev-vdW-DF2 single point of a molecule in the DFT code, with a search for lower electronic states (5 atoms): 19 s on 8 vCPUs (AMD EPYC).", "optB88-vdW single point of a molecule in the DFT code, with a search for lower electronic states (5 atoms): 19 s on 8 vCPUs (AMD EPYC).", "RPBE single point of a molecule in the DFT code, with a search for lower electronic states (5 atoms): 11 s on 8 vCPUs (AMD EPYC).", "rev-vdW-DF2 single point, with a search for lower electronic states, 2 runs (64 to 69 atoms): 218 to 335 s each on 16 vCPUs (AMD EPYC).", "optB88-vdW single point, with a search for lower electronic states, 2 runs (64 to 69 atoms): 267 to 425 s each on 16 vCPUs (AMD EPYC).", "RPBE single point, with a search for lower electronic states, 2 runs (64 to 69 atoms): 198 to 417 s each on 16 vCPUs (AMD EPYC).", "rev-vdW-DF2 single points on 3 structures in the DFT code, with a search for lower electronic states (69 atoms): 932 s on 16 vCPUs (AMD EPYC).", "optB88-vdW single points on 3 structures in the DFT code, with a search for lower electronic states (69 atoms): 1,185 s on 16 vCPUs (AMD EPYC).", "RPBE single points on 3 structures in the DFT code, with a search for lower electronic states (69 atoms): 978 s on 16 vCPUs (AMD EPYC).", "r²SCAN+rVV10 force constants by finite differences in the DFT code, 3 runs (69 atoms): 1,096 to 1,478 s each on 16 vCPUs (AMD EPYC).", "r²SCAN+rVV10 force constants by finite differences in the DFT code (5 atoms): 155 s on 8 vCPUs (AMD EPYC)."]}